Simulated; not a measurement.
{"formula": "Pd3PtSi2", "space_group": "Pmc2_1", "property": "band gap", "method": {"name": "HSE06, without phonons or spin–orbit coupling", "program": "dft", "known_error": "In our tests HSE06 closed several narrow gaps, of up to 0.3 eV, and an optical one of 0.75 eV. A zero can also be false where the real crystal has a lower symmetry."}, "structure": {"cell": {"a": 3.707, "b": 7.323, "c": 6.306}, "sites": [["Pd", "2a", 0, 0.0863, 0], ["Pd", "2a", 0, 0.3229, 0.3979], ["Pd", "2b", 0.5, 0.1777, 0.6714], ["Pt", "2b", 0.5, 0.3993, 0.0603], ["Si", "2a", 0, 0.3735, 0.7881], ["Si", "2b", 0.5, 0.127, 0.2848]], "relaxed_in": "r²SCAN", "starting_structure": "a calculated one from the Alexandria database"}, "values": {"band_gap_eV": 0.0, "band_gap_with_spin_orbit_eV": null}, "ground_state": {"method": "r²SCAN", "program": "dft", "energy_above_hull_meV_per_atom": 51, "band_gap_eV": 0.0, "band_gap_with_spin_orbit_eV": 0.0, "magnetic_order": "none"}, "notes_on_the_results": {"notes": ["HSE06 with spin–orbit coupling wasn't run, since so plain a metal would have no gap with it either."]}, "run_times": {"this_property": ["HSE06 single point with band energies (12 atoms, 108 k-points, bands at 10 k-points): 52 s on 16 vCPUs (AMD EPYC)."]}}